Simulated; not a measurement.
{"material": "amorphous SiO₂/largely crystalline HfO₂ with an oxide layer of 75% Pb and 25% Sr", "family": "dipole layers between amorphous silica and largely crystalline hafnia", "design": {"dopant": "Pb", "codopant": "Sr", "share": 25}, "added_cations_1e14_per_cm2": {"Pb": 5.44, "Sr": 1.81}, "method": "Learned potentials made this structure. NEP89 quenched the two films, and PET-MAD relaxed them, and then, with every mass set to 25 u, melted the middle of the stack at 5000 K, held it at 3200 K for 4.5 ps, cooled it to 1400 K in 9 ps and then to 100 K, and relaxed it. r²SCAN at 500 eV (PAW, Γ point, dipole correction) then relaxed it for up to 12 steps, towards 0.12 eV/Å. Atoms tagged 0 stayed where the potentials put them, and those tagged 2 moved as one body. The undoped stacks' and crystalline oxides' values were calculated beforehand in the DFT code, with the same PAW files. A threshold shift is the vacuum step of a blank, which is the same stack with a layer of HfO₂, less this stack's.", "check_against_measurements": "This method missed its check: for six elements, differences between mean shifts were 0.32 V off, where 0.25 was allowed and predicting no change gives 0.44. That supports a large change's direction, and not its size. The other quantities are unchecked. No measured shift was compared for Pb. Measured with Sr alone, in other stacks: the most negative of five caps of unknown dose (Kirsch et al., Applied Physics Letters, 2008), whose shifts were 0.25 to 0.6 V in size (Sivasubramani et al., VLSI Symposium 2007).", "limits": "There is no silicon channel, gate metal or fixed charge, and the layer was put at the interface by hand. The potentials have no explicit long-range electrostatics. PET-MAD's energies favour large dipoles more than r²SCAN's do, so it probably exaggerates differences between layers. The slab's free faces can set its gap. The melt's height is fixed by an assumed volume for each oxide, which the added thickness mostly repeats.", "note": "This is one small glass. Its step scatters from glass to glass by 0.6 to 1.2 V, depending on the layer, so only the mean of many is a prediction. A state's shares are as the DFT code divides it among the atoms, and another division would give other shares.", "zero_of_the_shifts": "The blank only adds HfO₂ to HfO₂, which should shift nothing, yet its vacuum step lies 0.26 ± 0.05 V from that of the stack with no layer, for an unknown cause. So the zero of these shifts is unsure by about that much, and those from the blank were mostly more negative than the measured ones.", "threshold_shift_of_all_cells_V": {"mean": -1.01, "standard_error": 0.082, "cells": 128, "mean_from_the_stack_with_no_layer": -0.745}, "r2SCAN": {"vacuum_step_hafnia_less_silica_eV": 0.181, "slab_gap_eV": 3.089, "highest_filled_state_shares": {"O": 0.77, "Si": 0.0, "Hf": 0.05, "Pb": 0.18, "Sr": 0.0}, "lowest_empty_state_shares": {"O": 0.41, "Si": 0.03, "Hf": 0.01, "Pb": 0.52, "Sr": 0.03}, "threshold_shift_V": -1.411, "largest_force_left_eV_per_angstrom": 0.087, "dopants": {"Pb": {"effective_coordination_number": 3.41, "oxygen_bond_angstrom": 2.289, "share_of_its_oxygens_on_Si": 0.21, "share_of_its_oxygens_on_Hf": 0.74}, "Sr": {"effective_coordination_number": 4.06, "oxygen_bond_angstrom": 2.496, "share_of_its_oxygens_on_Si": 0.11, "share_of_its_oxygens_on_Hf": 0.78}}, "Si_O_Si_bridges": 46, "oxygens_on_one_Si": 4, "O_O_bonds": 0}, "structure_from_the_learned_potentials": {"cell_angstrom": [10.5, 10.5, 30.0], "elements": "O Si O O Si Si O O O O O Si O Si O Si O O Si O O O O Si Si O Si O Si O Si O O O Si Si O O Si O O O Si O Si O Si Si Si O O O Si Si O O O Si O O O O O O O Si O O O O O O O O O Hf Hf O O O O O O O O Hf O O O O O O O Hf O O O O O O Hf Hf O O O O Hf O Hf Hf O O O Hf Hf O O O O Hf O O O Hf O Hf O O O Hf Hf Hf O Hf O Hf O Hf Hf Hf Hf O O Hf Pb O O O Sr O O Pb Pb Pb Sr O O O Pb Pb", "tags": "1000001100100110001011011011110010101011100100010011000011100010000010102122111222221221122212122111122111111221111212211121222222222211112211111111111111111111", "positions_angstrom": [[8.982, 9.389, 9.909], [5.124, 1.172, 6.463], [5.323, 3.706, 8.801], [8.865, 1.651, 6.166], [7.66, 2.62, 6.685], [10.136, 1.412, 7.136], [7.596, 1.46, 12.633], [3.529, 0.348, 10.688], [8.237, 4.099, 6.433], [4.528, 6.225, 8.807], [10.464, 9.214, 12.235], [8.641, 9.618, 8.293], [7.549, 8.554, 5.442], [3.409, 1.001, 12.155], [3.058, 2.571, 12.114], [0.167, 6.698, 8.827], [8.772, 8.165, 7.591], [3.753, 8.69, 9.268], [2.768, 9.921, 9.607], [9.89, 0.076, 8.015], [9.898, 4.381, 10.396], [4.91, 0.991, 12.807], [0.75, 8.021, 8.031], [10.38, 8.899, 10.623], [0.638, 10.335, 13.272], [2.434, 0.303, 8.327], [6.015, 8.197, 11.667], [6.99, 7.321, 12.605], [2.272, 3.559, 11.12], [3.294, 4.408, 10.212], [5.025, 7.752, 8.852], [9.002, 6.321, 5.623], [6.118, 1.724, 10.514], [10.246, 2.674, 8.165], [9.089, 1.977, 12.268], [6.013, 2.256, 8.998], [0.668, 9.83, 14.785], [3.163, 4.462, 7.404], [10.274, 2.902, 9.779], [1.36, 4.526, 12.058], [6.478, 9.777, 11.684], [3.552, 1.296, 6.083], [1.809, 5.321, 7.102], [2.229, 0.169, 12.926], [9.44, 5.14, 6.651], [1.423, 5.681, 8.655], [2.34, 0.419, 6.717], [10.197, 4.712, 12.012], [8.935, 7.883, 5.983], [7.305, 10.165, 7.569], [1.33, 9.494, 10.205], [9.368, 3.497, 12.753], [4.047, 4.688, 8.796], [1.264, 8.144, 6.482], [5.156, 1.198, 8.101], [0.493, 4.634, 6.381], [6.106, 7.861, 10.047], [6.275, 0.848, 11.89], [9.36, 1.856, 10.653], [9.471, 5.82, 8.129], [0.996, 1.225, 6.311], [10.416, 8.448, 5.578], [9.913, 6.066, 12.743], [2.024, 6.709, 6.235], [6.22, 2.295, 5.973], [6.49, 9.203, 6.52], [7.465, 2.416, 8.289], [5.609, 8.139, 7.376], [10.414, 7.285, 10.309], [2.268, 9.375, 6.195], [1.328, 2.638, 10.183], [5.518, 10.246, 5.786], [4.371, 5.03, 24.508], [2.94, 8.482, 20.558], [6.855, 10.278, 22.741], [8.33, 3.279, 24.128], [9.296, 6.78, 20.396], [5.414, 8.552, 20.81], [2.679, 10.28, 18.833], [1.605, 3.276, 22.742], [4.373, 8.528, 24.505], [6.852, 3.28, 22.745], [9.578, 3.287, 22.54], [4.373, 1.529, 24.506], [1.274, 5.195, 16.977], [5.74, 5.03, 23.035], [4.33, 10.281, 22.548], [5.479, 1.608, 20.931], [8.114, 6.324, 18.681], [1.605, 6.776, 22.744], [1.931, 1.524, 24.556], [9.625, 1.531, 24.494], [8.226, 8.528, 20.322], [0.492, 5.026, 23.027], [0.138, 10.178, 18.813], [7.185, 8.53, 24.556], [1.93, 5.023, 24.557], [0.224, 1.496, 20.785], [1.274, 1.3, 17.01], [2.955, 1.549, 20.593], [1.49, 1.508, 19.106], [0.495, 8.525, 23.025], [4.327, 6.781, 22.55], [5.452, 4.956, 20.952], [7.933, 3.332, 18.793], [2.722, 3.271, 18.718], [6.766, 1.596, 19.321], [2.934, 5.007, 20.608], [2.626, 6.526, 16.611], [0.495, 1.525, 23.024], [7.186, 1.528, 24.555], [8.176, 1.567, 20.787], [7.756, 6.109, 15.341], [9.288, 10.279, 20.371], [4.045, 3.271, 20.459], [1.931, 8.527, 24.556], [0.207, 8.558, 20.862], [6.854, 6.778, 22.746], [1.608, 10.276, 22.739], [1.445, 4.998, 19.181], [8.171, 5.0, 20.816], [5.447, 6.51, 18.928], [9.624, 5.031, 24.501], [9.336, 3.282, 20.443], [9.625, 8.527, 24.496], [8.331, 6.777, 24.129], [4.325, 3.284, 22.55], [9.578, 6.78, 22.54], [7.183, 5.028, 24.558], [3.076, 3.275, 24.134], [8.332, 10.277, 24.126], [5.742, 1.528, 23.034], [9.581, 10.279, 22.54], [3.078, 10.275, 24.132], [0.215, 4.999, 20.866], [6.74, 4.993, 19.37], [3.032, 7.104, 14.72], [4.141, 6.789, 20.407], [3.077, 6.775, 24.134], [5.743, 8.529, 23.034], [4.133, 10.262, 20.37], [4.256, 5.331, 16.423], [0.17, 3.321, 18.899], [1.491, 8.507, 19.151], [6.722, 8.51, 18.6], [0.229, 6.753, 18.964], [10.195, 1.132, 13.095], [5.388, 0.151, 18.835], [5.544, 6.396, 14.491], [8.11, 0.245, 18.649], [1.741, 8.372, 17.055], [8.774, 7.491, 13.982], [9.806, 0.341, 16.682], [2.436, 7.316, 12.659], [9.278, 5.177, 16.909], [2.779, 6.692, 18.726], [4.546, 7.917, 12.299], [5.4, 3.301, 18.84], [2.63, 10.172, 16.131], [4.054, 3.232, 16.886]]}, "structure_after_r2SCAN": {"cell_angstrom": [10.5, 10.5, 30.0], "elements": "O Si O O Si Si O O O O O Si O Si O Si O O Si O O O O Si Si O Si O Si O Si O O O Si Si O O Si O O O Si O Si O Si Si Si O O O Si Si O O O Si O O O O O O O Si O O O O O O O O O Hf Hf O O O O O O O O Hf O O O O O O O Hf O O O O O O Hf Hf O O O O Hf O Hf Hf O O O Hf Hf O O O O Hf O O O Hf O Hf O O O Hf Hf Hf O Hf O Hf O Hf Hf Hf Hf O O Hf Pb O O O Sr O O Pb Pb Pb Sr O O O Pb Pb", "tags": "1000001100100110001011011011110010101011100100010011000011100010000010102122111222221221122212122111122111111221111212211121222222222211112211111111111111111111", "positions_angstrom": [[8.95, 9.388, 9.891], [5.124, 1.172, 6.463], [5.323, 3.706, 8.801], [8.865, 1.651, 6.166], [7.66, 2.62, 6.685], [10.136, 1.412, 7.136], [7.573, 1.493, 12.622], [3.512, 0.364, 10.659], [8.237, 4.099, 6.433], [4.528, 6.225, 8.807], [10.378, 9.227, 12.163], [8.641, 9.618, 8.293], [7.549, 8.554, 5.442], [3.395, 0.99, 12.134], [3.095, 2.581, 12.112], [0.167, 6.698, 8.827], [8.772, 8.165, 7.591], [3.753, 8.69, 9.268], [2.757, 9.909, 9.604], [9.89, 0.076, 8.015], [9.891, 4.341, 10.387], [4.901, 0.946, 12.77], [0.75, 8.021, 8.031], [10.353, 8.897, 10.584], [0.61, 10.265, 13.216], [2.434, 0.303, 8.327], [6.012, 8.196, 11.621], [6.932, 7.23, 12.514], [2.276, 3.545, 11.113], [3.296, 4.406, 10.21], [5.025, 7.752, 8.852], [9.002, 6.321, 5.623], [6.116, 1.713, 10.506], [10.246, 2.674, 8.165], [9.101, 1.94, 12.292], [6.013, 2.256, 8.998], [0.681, 9.542, 14.621], [3.163, 4.462, 7.404], [10.284, 2.866, 9.789], [1.356, 4.507, 12.038], [6.539, 9.762, 11.685], [3.552, 1.296, 6.083], [1.809, 5.321, 7.102], [2.174, 0.197, 12.864], [9.44, 5.14, 6.651], [1.423, 5.681, 8.655], [2.34, 0.419, 6.717], [10.195, 4.691, 11.999], [8.935, 7.883, 5.983], [7.305, 10.165, 7.569], [1.313, 9.482, 10.179], [9.401, 3.462, 12.757], [4.047, 4.688, 8.796], [1.264, 8.144, 6.482], [5.156, 1.198, 8.101], [0.493, 4.634, 6.381], [6.146, 7.893, 9.994], [6.28, 0.823, 11.876], [9.401, 1.806, 10.678], [9.471, 5.82, 8.129], [0.996, 1.225, 6.311], [10.416, 8.448, 5.578], [9.903, 6.063, 12.683], [2.024, 6.709, 6.235], [6.22, 2.295, 5.973], [6.49, 9.203, 6.52], [7.465, 2.416, 8.289], [5.609, 8.139, 7.376], [10.382, 7.283, 10.289], [2.268, 9.375, 6.195], [1.347, 2.613, 10.174], [5.518, 10.246, 5.786], [4.185, 4.562, 24.08], [2.777, 8.013, 20.134], [6.67, 9.811, 22.313], [8.145, 2.811, 23.7], [9.141, 6.307, 19.962], [5.251, 8.091, 20.397], [2.548, 9.827, 18.424], [1.42, 2.808, 22.314], [4.187, 8.06, 24.077], [6.667, 2.812, 22.317], [9.392, 2.82, 22.112], [4.188, 1.061, 24.077], [1.206, 4.716, 16.561], [5.555, 4.562, 22.607], [4.145, 9.813, 22.12], [5.317, 1.136, 20.49], [8.005, 5.825, 18.24], [1.42, 6.308, 22.316], [1.745, 1.056, 24.127], [9.44, 1.063, 24.066], [8.058, 8.055, 19.851], [0.306, 4.558, 22.599], [0.006, 9.715, 18.389], [6.999, 8.062, 24.128], [1.744, 4.556, 24.129], [0.038, 1.032, 20.362], [1.232, 0.918, 16.669], [2.8, 1.089, 20.195], [1.352, 1.08, 18.742], [0.309, 8.057, 22.597], [4.141, 6.313, 22.122], [5.295, 4.485, 20.507], [7.795, 2.859, 18.347], [2.583, 2.83, 18.342], [6.611, 1.127, 18.884], [2.773, 4.544, 20.232], [2.566, 6.05, 16.265], [0.31, 1.057, 22.596], [7.0, 1.06, 24.127], [7.994, 1.103, 20.362], [7.719, 5.706, 15.018], [9.119, 9.81, 19.945], [3.905, 2.815, 20.046], [1.745, 8.059, 24.128], [0.024, 8.092, 20.428], [6.669, 6.311, 22.318], [1.422, 9.808, 22.311], [1.316, 4.538, 18.805], [7.99, 4.53, 20.39], [5.342, 6.086, 18.519], [9.438, 4.563, 24.073], [9.162, 2.815, 20.021], [9.44, 8.06, 24.068], [8.146, 6.309, 23.701], [4.14, 2.816, 22.122], [9.392, 6.312, 22.112], [6.998, 4.561, 24.13], [2.89, 2.807, 23.706], [8.146, 9.809, 23.698], [5.557, 1.06, 22.606], [9.396, 9.812, 22.112], [2.892, 9.807, 23.703], [0.038, 4.539, 20.439], [6.593, 4.528, 18.925], [3.118, 6.718, 14.421], [4.01, 6.334, 19.996], [2.892, 6.307, 23.706], [5.558, 8.061, 22.605], [3.997, 9.79, 19.956], [4.2, 4.844, 16.066], [0.026, 2.864, 18.486], [1.331, 8.037, 18.744], [6.611, 8.049, 18.108], [0.103, 6.286, 18.54], [10.143, 1.068, 13.174], [5.254, -0.346, 18.407], [5.518, 5.878, 14.191], [7.974, -0.214, 18.223], [1.684, 7.893, 16.679], [8.647, 7.348, 13.978], [9.722, 0.018, 16.341], [2.427, 7.319, 12.517], [9.217, 4.633, 16.537], [2.67, 6.193, 18.338], [4.503, 7.993, 12.144], [5.251, 2.828, 18.398], [2.669, 9.762, 15.985], [3.856, 2.752, 16.48]]}, "run_times": ["melt and quench of 2 cells with the learned potential PET-MAD, 64 runs (160 atoms): 2,044 to 4,398 s each on 4 vCPUs (AMD EPYC, Intel Xeon).", "r²SCAN relaxation, 128 runs (160 atoms): 132 to 1,260 s each on 16 vCPUs (AMD EPYC, Intel Xeon).", "HSE06 single point, 4 runs (160 atoms): 402 to 963 s each on 16 vCPUs (AMD EPYC, Intel Xeon)."]}